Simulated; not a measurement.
{"formula": "InGaSe3", "space_group": "P6_1", "property": "orbital make-up of the electronic states", "method": {"name": "r²SCAN+rVV10, with Löwdin's projections of the states", "program": "our DFT code", "known_error": "In our tests on 61 crystals, our DFT code and VASP agreed within 0.05 eV on a centre and 1 point on a share nine times in ten, but another choice of orbitals often changes a share by 10 to 60% of itself, and typically moves a centre by 0.1 eV, or by 0.3 for an early metal's d and 0.7 for a metal's p."}, "notes": ["Our DFT code projects the states on free atoms' orbitals, made orthogonal by Löwdin's method, and our own script averages over energy, so counts and shares are approximate.", "A shell's centre is the mean energy of the middle 80% of its filled states, over all its element's atoms, and its marks are the means around their 10% and 90% points. Its count includes its share of the bonds, so a formally empty shell has one too.", "Energies are from the valence-band top, and states are counted down to −17 eV. A shell may have gaps between its marks, so its centre is a mean and needn't be a level. Weight in a distant band can pull a mark far out, and the centre too.", "The shares of the highest filled and the lowest empty state are means over any states that are degenerate with them. Those within 0.3 eV can differ, since a flatter band nearby can outweigh that state.", "The rest of the states lies in shells that aren't named, such as most elements' outer s, or in no orbital, as between the atoms.", "These states are calculated without spin–orbit coupling, which would split In 5p and Se 4p.", "The remaining notes are on the crystal's structure and ground state.", "The gap in r²SCAN+rVV10 is typically 20 to 30% too narrow, by our tests."], "values": {"filled_shells": {"In 5s": {"electrons_per_atom": 1.0, "centre_eV": -5.45, "lower_mark_eV": -11.0, "upper_mark_eV": -3.3}, "In 5p": {"electrons_per_atom": 1.5, "centre_eV": null, "lower_mark_eV": null, "upper_mark_eV": -1.2}, "Ga 4s": {"electrons_per_atom": 1.0, "centre_eV": -6.88, "lower_mark_eV": -13.1, "upper_mark_eV": -4.1}, "Ga 4p": {"electrons_per_atom": 1.7, "centre_eV": null, "lower_mark_eV": null, "upper_mark_eV": -1.4}, "Se 4p": {"electrons_per_atom": 4.5, "centre_eV": -2.11, "lower_mark_eV": -5.1, "upper_mark_eV": -0.4}}, "shares_within_0.3_eV_of_the_valence_band_top_percent": {"Se 4p": 95, "In 5p": 1, "Ga 4p": 1, "the rest": 2}, "shares_within_0.3_eV_of_the_conduction_band_bottom_percent": {"In 5s": 37, "Se 4p": 36, "Ga 4p": 8, "Ga 4s": 7, "In 5p": 2, "the rest": 10}, "shares_of_the_highest_filled_state_percent": {"Se 4p": 94, "In 5p": 3, "Ga 4p": 1, "the rest": 3}, "shares_of_the_lowest_empty_state_percent": {"In 5s": 33, "Se 4p": 32, "Ga 4s": 17, "the rest": 17}}, "structure": {"cell": {"a": 6.997, "c": 18.781}, "sites": [["In", "6a", 0.0072, 0.3345, 0], ["Ga", "6a", 0.0134, 0.3285, 0.6382], ["Se", "6a", 0.0194, 0.7208, 0.0091], ["Se", "6a", 0.0241, 0.6469, 0.3498], ["Se", "6a", 0.0527, 0.3694, 0.1515]], "relaxed_in": "r²SCAN+rVV10", "starting_structure": "a calculated one from the Materials Project"}, "ground_state": {"method": "r²SCAN+rVV10", "program": "our DFT code", "energy_above_hull_meV_per_atom": 0, "magnetic_order": "none"}, "notes_on_the_results": {"notes": ["Part of In 5p lies far down, among the s bands, which pull its lower mark down to −12.7 eV, and can pull its centre too, which comes out at −4.95 eV, so neither is given as a value.", "Part of Ga 4p lies far down, among the s bands, which pull its lower mark down to −12.6 eV, and can pull its centre too, which comes out at −5.29 eV, so neither is given as a value."]}, "run_times": {"this_property": ["Our DFT code, r²SCAN+rVV10 single point with density of states (30 atoms, 48 k-points, 243-point k-mesh for the density of states): 2.4 min on 16 vCPUs (AMD EPYC)."]}}